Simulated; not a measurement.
{"formula": "Sr2In7", "space_group": "P-3m1", "property": "orbital make-up of the electronic states", "method": {"name": "r²SCAN, with Löwdin's projections of the states", "program": "our DFT code", "known_error": "In our tests on 61 crystals, our DFT code and VASP agreed within 0.05 eV on a centre and 1 point on a share nine times in ten, but another choice of orbitals often changes a share by 10 to 60% of itself, and typically moves a centre by 0.1 eV, or by 0.3 for an early metal's d and 0.7 for a metal's p."}, "notes": ["Our DFT code projects the states on free atoms' orbitals, made orthogonal by Löwdin's method, and our own script averages over energy, so counts and shares are approximate.", "A shell's centre is the mean energy of the middle 80% of its filled states, over all its element's atoms, and its marks are the means around their 10% and 90% points. Its count includes its share of the bonds, so a formally empty shell has one too.", "Energies are from the Fermi level, and states are counted down to −17 eV. A shell may have gaps between its marks, so its centre is a mean and needn't be a level. Weight in a distant band can pull a mark far out, and the centre too.", "Densities of states are of both spins, and are converged to about 5%, except beside narrow peaks and in dips. Those at the Fermi level are averaged over about 0.1 eV, so beside a steep edge they take in its tail.", "The rest of the states lies in shells that aren't named, such as most elements' outer s, or in no orbital, as between the atoms. Most metals' empty p shells aren't projected on, so their neighbours' counts and shares take in part of that weight.", "The empty d shell of Sr is projected on for the shares, and not for the counts.", "The d shell of Sr is wide enough to take in part of the neighbours' states, so its weight at the Fermi level can be too high.", "These states are calculated without spin–orbit coupling, which would split In 5p."], "values": {"filled_shells": {"In 5s": {"electrons_per_atom": 1.2, "centre_eV": -5.35, "lower_mark_eV": -8.4, "upper_mark_eV": -1.6}, "In 5p": {"electrons_per_atom": 2.2, "centre_eV": -2.81, "lower_mark_eV": -7.0, "upper_mark_eV": -0.5}}, "states_at_the_fermi_level_per_eV_per_atom": 0.43, "mean_states_per_eV_per_atom_in_ranges_from_the_fermi_level": {"−1.5 to 0 eV": 0.47, "−0.3 to 0 eV": 0.41, "0 to 0.3 eV": 0.38, "0 to 1.5 eV": 0.4}, "shares_at_the_fermi_level_percent": {"In 5p": 59, "Sr 4d": 21, "In 5s": 16, "the rest": 4}, "states_at_the_fermi_level_per_eV_per_atom_of_its_element": {"Sr 4d": 0.42, "In 5s": 0.087, "In 5p": 0.32}}, "structure": {"cell": {"a": 6.681, "c": 6.602}, "sites": [["Sr", "2d", "1/3", "2/3", 0.1407], ["In", "1a", 0, 0, 0], ["In", "6i", 0.1787, 0.8213, 0.666]], "relaxed_in": "r²SCAN", "starting_structure": "a calculated one from the Open Quantum Materials Database"}, "ground_state": {"method": "r²SCAN", "program": "our DFT code", "energy_above_hull_meV_per_atom": 17, "magnetic_order": "none"}, "notes_on_the_results": {"notes": ["Within 1.5 eV of the Fermi level the density of states, per eV and atom and averaged over about 0.1 eV, is highest (0.58) at the upper end of that range. Within 1.5 eV of the Fermi level it is lowest (0.33) at +0.35 eV."]}, "run_times": {"this_property": ["Our DFT code, r²SCAN single point with density of states, 2 runs (9 atoms, 6×6×6 k-mesh, 1,440-point k-mesh for the density of states): 21 s each on 16 vCPUs (AMD EPYC).", "Of these, the runs added for the analysis of the shells (methods run: r²SCAN) used 5.6 vCPU-minutes.", "Of these, the runs added for the analysis of the Fermi level (methods run: r²SCAN) used 5.6 vCPU-minutes.", "A calculation may also rest on runs that weren't added for it."]}}